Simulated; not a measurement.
{"material": "amorphous SiO₂/largely crystalline HfO₂ with an oxide layer of 75% Sn and 25% Nd", "family": "dipole layers between amorphous silica and largely crystalline hafnia", "design": {"dopant": "Sn", "codopant": "Nd", "share": 25}, "added_cations_1e14_per_cm2": {"Nd": 1.81, "Sn": 5.44}, "method": "Learned potentials made this structure. NEP89 quenched the two films, and PET-MAD relaxed them, and then, with every mass set to 25 u, melted the middle of the stack at 5000 K, held it at 3200 K for 4.5 ps, cooled it to 1400 K in 9 ps and then to 100 K, and relaxed it. r²SCAN in our DFT code at 500 eV (PAW, Γ point, dipole correction) then relaxed it for up to 12 steps, towards 0.12 eV/Å. Atoms tagged 0 stayed where the potentials put them, and those tagged 2 moved as one body. The undoped stacks' and crystalline oxides' values were calculated beforehand in our DFT code, with the same PAW files. A threshold shift is the vacuum step of a blank, which is the same stack with a layer of HfO₂, less this stack's. The learned potential is poor for open 4f shells, so it melted La in place of Nd, and only the DFT relaxation tells the two apart. There Nd is trivalent, with its 4f electrons held in the core, so their levels are left out of the gap.", "check_against_measurements": "This method missed its check: for six elements, differences between mean shifts were 0.32 V off, where 0.25 was allowed and predicting no change gives 0.44. That supports a large change's direction, and not its size. The other quantities are unchecked. No measured shift was compared for Nd. No measured shift was compared for Sn.", "limits": "There is no silicon channel, gate metal or fixed charge, and the layer was put at the interface by hand. The potentials have no explicit long-range electrostatics. PET-MAD's energies favour large dipoles more than r²SCAN's do, so it probably exaggerates differences between layers. The slab's free faces can set its gap. The melt's height is fixed by an assumed volume for each oxide, which the added thickness mostly repeats.", "note": "This is one small glass. Its step scatters from glass to glass by 0.6 to 1.2 V, depending on the layer, so only the mean of many is a prediction. A state's shares are as our DFT code divides it among the atoms, and another division would give other shares.", "caution": "Some of these results are doubtful; see the notes after them.", "zero_of_the_shifts": "The blank only adds HfO₂ to HfO₂, which should shift nothing, yet its vacuum step lies 0.26 ± 0.05 V from that of the stack with no layer, for an unknown cause. So the zero of these shifts is unsure by about that much, and those from the blank were mostly more negative than the measured ones. This layer's mean shift is negative from the blank and positive from the stack with no layer, so the calculation doesn't show which way it moves a threshold.", "threshold_shift_of_all_cells_V": {"mean": -0.174, "standard_error": 0.07, "cells": 122, "mean_from_the_stack_with_no_layer": 0.072}, "r2SCAN": {"vacuum_step_hafnia_less_silica_eV": -1.918, "slab_gap_eV": 2.58, "highest_filled_state_shares": {"O": 0.96, "Si": 0.03, "Hf": 0.0, "Sn": 0.0, "Nd": 0.01}, "lowest_empty_state_shares": {"O": 0.57, "Si": 0.02, "Hf": 0.04, "Sn": 0.35, "Nd": 0.01}, "threshold_shift_V": 0.243, "largest_force_left_eV_per_angstrom": 0.089, "dopants": {"Nd": {"effective_coordination_number": 4.85, "oxygen_bond_angstrom": 2.385, "share_of_its_oxygens_on_Si": 0.6, "share_of_its_oxygens_on_Hf": 0.6}, "Sn": {"effective_coordination_number": 4.96, "oxygen_bond_angstrom": 2.008, "share_of_its_oxygens_on_Si": 0.38, "share_of_its_oxygens_on_Hf": 0.65}}, "Si_O_Si_bridges": 39, "oxygens_on_one_Si": 18, "O_O_bonds": 0}, "structure_from_the_learned_potentials": {"cell_angstrom": [10.5, 10.5, 29.0], "elements": "O O O Si O O O Si Si Si O O O O Si O O O O O O O O O O Si Si O O O Si Si O Si O O Si O O O Si Si Si O Si O O Si O O O O O O O O Si O Si O O Si Si O Si O Si Si O Si O O O Hf O O Hf O O Hf O O O Hf O O Hf Hf Hf O O Hf Hf O O O Hf Hf O O O O O O O Hf O Hf Hf Hf O O O O O O O Hf O O Hf O O Hf O Hf O O O Hf Hf O Hf O O O O O O O O Hf Hf O Sn Sn O O O O Nd O O Sn O O Sn O O Sn O O O Nd Sn O O", "tags": "10011101101011011000001010011010111000100000101001110010001011000011011122122111111212222111221121222212211112121222111122112111111121211222212111111111111111111111111", "positions_angstrom": [[5.903, 5.753, 16.167], [8.244, 7.063, 5.038], [1.873, 1.411, 6.857], [3.532, 6.662, 13.781], [5.323, 6.218, 10.7], [2.575, 6.313, 10.025], [1.326, 9.439, 7.126], [6.908, 5.861, 10.76], [9.896, 2.776, 9.455], [7.905, 9.722, 8.333], [2.728, 10.316, 13.456], [9.821, 8.393, 6.316], [1.057, 8.987, 15.822], [0.502, 2.841, 12.928], [4.308, 3.884, 6.246], [1.947, 7.496, 17.967], [6.016, 2.842, 9.595], [9.495, 9.501, 8.663], [7.973, 9.884, 5.122], [5.726, 4.216, 5.523], [7.394, 2.097, 5.39], [3.8, 10.243, 7.351], [6.314, 9.23, 16.051], [7.485, 3.846, 7.439], [7.4, 5.879, 9.213], [7.238, 3.66, 5.826], [0.405, 1.994, 6.606], [0.713, 2.645, 10.349], [7.237, 4.36, 11.34], [1.698, 5.361, 7.593], [3.758, 0.825, 12.7], [2.68, 9.256, 7.974], [3.851, 4.063, 10.389], [1.12, 1.901, 11.753], [7.012, 7.588, 17.995], [7.784, 0.582, 7.452], [1.443, 4.853, 6.062], [3.001, 4.612, 5.552], [4.688, 1.374, 13.917], [8.394, 4.509, 5.048], [8.338, 4.94, 8.297], [3.43, 1.327, 7.247], [1.965, 6.646, 8.532], [0.536, 7.417, 8.589], [8.401, 7.859, 12.807], [4.382, 4.26, 7.85], [9.484, 4.329, 9.254], [0.031, 8.687, 7.719], [7.431, 8.528, 7.295], [2.349, 9.536, 9.537], [2.773, 1.806, 11.831], [4.672, 10.428, 11.651], [0.649, 3.451, 5.969], [0.347, 5.81, 5.259], [8.527, 2.187, 10.154], [4.195, 2.248, 6.159], [9.213, 5.822, 5.574], [9.158, 5.789, 7.201], [7.165, 2.869, 10.728], [9.852, 1.128, 5.726], [7.77, 6.868, 11.678], [1.044, 3.785, 14.13], [8.248, 0.815, 5.898], [3.086, 7.684, 7.913], [8.273, 8.459, 5.879], [10.147, 2.132, 8.002], [3.806, 5.603, 10.872], [4.506, 3.272, 9.149], [3.798, 1.894, 8.719], [9.268, 3.248, 16.141], [0.452, 0.448, 11.766], [7.011, 9.824, 9.664], [8.988, 0.871, 21.686], [5.065, 9.708, 22.387], [4.782, 9.472, 20.149], [3.791, 2.565, 23.585], [5.264, 6.028, 22.075], [10.062, 2.28, 19.454], [1.767, 6.298, 20.274], [3.376, 4.079, 19.551], [6.786, 1.867, 11.976], [7.394, 2.407, 19.149], [9.945, 7.709, 18.547], [2.684, 7.591, 23.331], [7.625, 9.423, 19.665], [0.896, 4.241, 21.892], [5.158, 2.495, 22.044], [7.618, 0.828, 23.223], [0.227, 6.237, 21.874], [6.928, 0.506, 17.727], [4.554, 5.892, 19.866], [5.688, 2.185, 18.074], [2.444, 4.244, 23.194], [3.245, 9.546, 23.78], [8.78, 3.637, 21.437], [6.984, 6.81, 21.048], [10.326, 2.439, 22.151], [3.242, 0.558, 19.602], [5.864, 7.976, 22.876], [6.713, 5.816, 23.572], [3.651, 4.148, 21.549], [6.179, 4.214, 21.668], [0.323, 3.146, 15.551], [8.578, 9.349, 23.185], [0.99, 8.186, 22.422], [0.582, 6.034, 18.205], [9.771, 5.574, 19.891], [0.549, 7.228, 14.652], [8.692, 0.638, 18.975], [7.839, 7.45, 22.746], [4.685, 2.394, 19.875], [8.987, 2.498, 23.704], [7.421, 5.294, 18.878], [1.313, 2.574, 23.757], [1.415, 6.0, 23.636], [0.968, 0.582, 22.216], [2.163, 9.414, 19.623], [5.945, 9.291, 18.457], [7.618, 0.869, 14.297], [4.446, 0.437, 17.976], [10.076, 9.678, 21.623], [3.718, 7.618, 21.673], [2.208, 2.315, 19.553], [0.689, 9.163, 17.815], [6.002, 10.385, 23.962], [8.291, 7.199, 19.5], [9.333, 7.758, 21.268], [1.554, 0.552, 17.661], [2.595, 3.441, 14.314], [3.175, 7.66, 19.625], [4.082, 3.992, 15.51], [2.89, 2.498, 16.668], [7.75, 4.142, 23.07], [8.024, 7.409, 14.338], [6.282, 0.767, 21.658], [1.872, 4.436, 18.22], [5.677, 2.5, 16.13], [6.512, 2.581, 23.553], [9.143, 5.874, 23.082], [3.668, 0.769, 21.709], [3.869, 5.856, 23.594], [1.155, 2.551, 17.754], [2.544, 0.964, 23.355], [9.686, 4.097, 17.533], [5.681, 5.988, 18.125], [8.739, 3.87, 19.419], [5.372, 4.057, 13.98], [2.25, 7.651, 13.642], [0.65, 5.319, 13.933], [0.119, 6.347, 16.335], [1.548, 9.074, 11.594], [4.549, 7.77, 18.068], [4.699, 4.147, 17.916], [6.269, 7.418, 15.223], [4.914, 7.543, 13.813], [3.458, 5.762, 12.424], [7.942, 0.065, 16.009], [10.232, 10.069, 19.698], [3.386, 5.848, 15.166], [6.54, 2.54, 14.25], [9.239, 9.864, 17.304], [7.762, 9.314, 12.526], [8.148, 3.619, 15.086], [3.058, 0.308, 15.704], [6.6, 10.409, 11.477], [9.039, 1.772, 16.832], [10.024, 7.923, 12.918]]}, "structure_after_r2SCAN": {"cell_angstrom": [10.5, 10.5, 29.0], "elements": "O O O Si O O O Si Si Si O O O O Si O O O O O O O O O O Si Si O O O Si Si O Si O O Si O O O Si Si Si O Si O O Si O O O O O O O O Si O Si O O Si Si O Si O Si Si O Si O O O Hf O O Hf O O Hf O O O Hf O O Hf Hf Hf O O Hf Hf O O O Hf Hf O O O O O O O Hf O Hf Hf Hf O O O O O O O Hf O O Hf O O Hf O Hf O O O Hf Hf O Hf O O O O O O O O Hf Hf O Sn Sn O O O O Nd O O Sn O O Sn O O Sn O O O Nd Sn O O", "tags": "10011101101011011000001010011010111000100000101001110010001011000011011122122111111212222111221121222212211112121222111122112111111121211222212111111111111111111111111", "positions_angstrom": [[5.506, 5.42, 15.96], [8.244, 7.063, 5.038], [1.873, 1.411, 6.857], [3.28, 6.472, 13.686], [5.208, 6.124, 10.661], [2.515, 6.28, 10.026], [1.326, 9.439, 7.126], [6.794, 5.788, 10.701], [9.852, 2.767, 9.44], [7.905, 9.722, 8.333], [2.541, 10.026, 13.222], [9.821, 8.393, 6.316], [0.834, 8.77, 15.643], [0.216, 2.517, 12.839], [4.308, 3.884, 6.246], [1.49, 7.154, 17.73], [6.014, 2.852, 9.526], [9.495, 9.501, 8.663], [7.973, 9.884, 5.122], [5.726, 4.216, 5.523], [7.394, 2.097, 5.39], [3.8, 10.243, 7.351], [5.916, 8.989, 15.822], [7.485, 3.846, 7.439], [7.337, 5.844, 9.179], [7.238, 3.66, 5.826], [0.405, 1.994, 6.606], [0.667, 2.602, 10.32], [7.16, 4.318, 11.322], [1.698, 5.361, 7.593], [3.573, 0.607, 12.578], [2.68, 9.256, 7.974], [3.767, 3.965, 10.358], [0.956, 1.693, 11.639], [6.556, 7.282, 17.654], [7.784, 0.582, 7.452], [1.443, 4.853, 6.062], [3.001, 4.612, 5.552], [4.377, 1.17, 13.872], [8.394, 4.509, 5.048], [8.338, 4.94, 8.297], [3.43, 1.327, 7.247], [1.965, 6.646, 8.532], [0.536, 7.417, 8.589], [8.213, 7.732, 12.782], [4.382, 4.26, 7.85], [9.462, 4.33, 9.274], [0.031, 8.687, 7.719], [7.431, 8.528, 7.295], [2.327, 9.487, 9.541], [2.595, 1.624, 11.768], [4.617, 10.327, 11.574], [0.649, 3.451, 5.969], [0.347, 5.81, 5.259], [8.493, 2.171, 10.148], [4.195, 2.248, 6.159], [9.213, 5.822, 5.574], [9.158, 5.789, 7.201], [7.119, 2.838, 10.688], [9.852, 1.128, 5.726], [7.605, 6.833, 11.599], [0.711, 3.532, 13.987], [8.248, 0.815, 5.898], [3.086, 7.684, 7.913], [8.273, 8.459, 5.879], [10.147, 2.132, 8.002], [3.71, 5.491, 10.846], [4.5, 3.258, 9.124], [3.798, 1.894, 8.719], [8.868, 3.014, 15.92], [0.272, 0.258, 11.544], [7.027, 9.819, 9.676], [8.451, 0.55, 21.419], [4.528, 9.387, 22.12], [4.273, 9.171, 19.861], [3.254, 2.244, 23.317], [4.727, 5.708, 21.807], [9.563, 1.989, 19.221], [1.252, 5.985, 20.023], [2.874, 3.749, 19.296], [6.652, 1.83, 11.901], [6.898, 2.116, 18.904], [9.484, 7.415, 18.338], [2.147, 7.27, 23.064], [7.146, 9.103, 19.376], [0.359, 3.92, 21.624], [4.621, 2.174, 21.777], [7.081, 0.508, 22.955], [-0.311, 5.917, 21.607], [6.487, 0.228, 17.478], [4.045, 5.57, 19.619], [5.212, 1.868, 17.819], [1.907, 3.923, 22.927], [2.708, 9.225, 23.512], [8.242, 3.317, 21.174], [6.45, 6.517, 20.764], [9.788, 2.119, 21.884], [2.726, 0.239, 19.296], [5.326, 7.656, 22.609], [6.176, 5.495, 23.304], [3.113, 3.828, 21.282], [5.641, 3.893, 21.4], [-0.046, 2.929, 15.406], [8.041, 9.029, 22.918], [0.452, 7.865, 22.154], [0.087, 5.716, 17.986], [9.249, 5.275, 19.659], [0.344, 6.958, 14.49], [8.238, 0.364, 18.717], [7.302, 7.129, 22.479], [4.17, 2.065, 19.596], [8.45, 2.178, 23.437], [6.933, 5.012, 18.638], [0.776, 2.253, 23.489], [0.877, 5.679, 23.368], [0.431, 0.262, 21.949], [1.666, 9.074, 19.388], [5.478, 8.999, 18.184], [7.197, 0.68, 14.103], [3.995, 0.089, 17.667], [9.538, 9.358, 21.356], [3.18, 7.298, 21.406], [1.699, 2.01, 19.344], [0.263, 8.846, 17.611], [5.464, 10.065, 23.695], [7.793, 6.915, 19.233], [8.798, 7.449, 21.011], [1.174, 0.24, 17.503], [2.256, 3.218, 14.2], [2.692, 7.337, 19.366], [3.743, 3.79, 15.343], [2.514, 2.167, 16.507], [7.213, 3.821, 22.802], [7.778, 7.221, 14.275], [5.744, 0.446, 21.39], [1.39, 4.126, 17.965], [5.396, 2.38, 15.958], [5.974, 2.26, 23.285], [8.606, 5.554, 22.815], [3.13, 0.448, 21.441], [3.332, 5.536, 23.326], [0.732, 2.236, 17.506], [2.006, 0.644, 23.088], [9.192, 3.873, 17.315], [5.2, 5.677, 17.904], [8.232, 3.576, 19.169], [4.989, 3.878, 13.791], [2.012, 7.445, 13.425], [0.338, 5.065, 13.749], [-0.332, 6.147, 16.123], [1.352, 8.876, 11.476], [4.098, 7.452, 17.818], [4.205, 3.871, 17.674], [6.024, 7.12, 15.151], [4.664, 7.323, 13.761], [3.296, 5.532, 12.373], [7.524, -0.195, 15.763], [9.752, 9.779, 19.444], [2.978, 5.665, 15.057], [6.184, 2.386, 14.056], [8.839, 9.593, 17.033], [7.655, 9.223, 12.554], [7.825, 3.414, 14.801], [2.632, 0.002, 15.509], [6.541, 10.347, 11.483], [8.628, 1.527, 16.589], [9.833, 7.752, 12.863]]}, "notes_on_the_results": {"known_limit": "Where our DFT code holds a lanthanide's 4f shell in the core, it uses pslibrary's PAW files with an added f projector. That projector was set by agreement with VASP, so a repeat in VASP isn't wholly independent. "}, "run_times": ["melt and quench of 2 cells with the learned potential PET-MAD, 64 runs (167 atoms): 2,183 to 5,127 s each on 4 vCPUs (AMD EPYC, Intel Xeon).", "r²SCAN relaxation in our DFT code, 128 runs (167 atoms): 126 to 1,354 s each on 16 vCPUs (AMD EPYC, Intel Xeon).", "HSE06 single point in our DFT code, 3 runs (167 atoms): 932 to 1,155 s each on 16 vCPUs (Intel Xeon)."]}